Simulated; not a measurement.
{"formula": "HgGeI2", "space_group": "R3m", "property": "effective masses", "method": {"name": "r²SCAN+rVV10 without spin–orbit coupling or phonons, as the bare bands' conductivity masses, averaged over each edge's carriers at 300 K", "program": "The DFT code and BoltzTraP2 26.3.1", "known_error": "In our tests against HSE06 with spin–orbit coupling, r²SCAN's mean masses were 8% off for the electrons of 12 semiconductors and 13% off for the holes of nine, which were mostly too light."}, "notes": ["A carrier's mass is the harmonic mean over directions.", "The distance to the next band is the least at one k-point, among the states within 0.1 eV of the edge.", "Spin–orbit coupling on its heavy atoms can change the masses markedly.", "The remaining notes are on the crystal's structure and ground state.", "The gap of a halide in r²SCAN+rVV10 is typically 25 to 35% too narrow, by our tests.", "With spin–orbit coupling a gap in r²SCAN+rVV10 is usually too narrow, so it needn't be nearer the real one than the gap without."], "caution": "The crystal's structure or ground state is in some doubt; see the notes after the results.", "values": {"electron_mass_mₑ": 0.32, "electron_masses_by_direction_mₑ": {"in the ab plane": 0.25, "along c": 0.72}, "electron_density_of_states_mass_mₑ": 0.33, "effective_density_of_conduction_states_at_300_K_per_cm3": 4.7e+18, "conduction_bottom_at": "Γ", "distance_to_the_next_conduction_band_eV": 0.37, "hole_mass_mₑ": 0.84, "hole_masses_by_direction_mₑ": {"in the ab plane": 1.6, "along c": 0.43}, "hole_density_of_states_mass_mₑ": 1.5, "effective_density_of_valence_states_at_300_K_per_cm3": 4.7e+19, "valence_top_at": "Γ", "distance_to_the_next_valence_band_eV": 1.21}, "structure": {"cell": {"a": 4.159, "c": 28.67}, "sites": [["Hg", "3a", 0, 0, 0], ["Ge", "3a", 0, 0, 0.1669], ["I", "3a", 0, 0, 0.5624], ["I", "3a", 0, 0, 0.7715]], "relaxed_in": "r²SCAN+rVV10", "starting_structure": "a calculated one from the Alexandria database"}, "ground_state": {"method": "r²SCAN+rVV10", "program": "dft", "energy_above_hull_meV_per_atom": 113, "magnetic_order": "none"}, "notes_on_the_results": {"notes": ["The remaining notes are on the crystal's structure and ground state.", "The crystal's strongest bonds, judged by their lengths, formed layers before its relaxation, and now form a three-dimensional network."]}, "run_times": {"this_property": ["r²SCAN+rVV10 single point with band energies, 5 runs (4 atoms, 100 k-points): from 8 s (bands at 1 k-point) to 43 s (bands at 258 k-points) on 4 vCPUs (Intel Xeon), summing to 1.9 min.", "r²SCAN+rVV10 single point with band energies, 2 runs (4 atoms, 100 k-points, bands at 320 k-points): 12 to 13 s each on 16 vCPUs (Intel Xeon).", "BoltzTraP2, band interpolation and Boltzmann transport (4 atoms, 4 bands, 513 irreducible k-points): 36 s on 4 vCPUs (AMD EPYC).", "Together these used 17 vCPU-minutes."]}}